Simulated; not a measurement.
{"formula": "CsGeIBr2", "space_group": "P4/mmm", "property": "relaxed structure and formation energy", "method": {"name": "r²SCAN+rVV10", "program": "dft"}, "notes": ["A learned potential took the relaxation's first steps, and DFT finished it. No distortion of lower symmetry was looked for, except any that an order of spins or orbitals brings, so the crystal may be unstable against one.", "The values with spin–orbit coupling rest on a further run, with no atom moved. All the others leave it out.", "The hull is built from a list of measured and predicted phases of these elements, in the same method. Most of those were relaxed by a learned potential and then loosely by DFT, which in a few left the potential's cell as it was.", "Our list of phases has no other structure of this formula, so none was compared."], "caution": "Some of these results are doubtful; see the notes after them.", "structure": {"cell": {"a": 5.521, "c": 5.847}, "sites": [["Cs", "1a", 0, 0, 0], ["Ge", "1d", 0.5, 0.5, 0.5], ["I", "1c", 0.5, 0.5, 0], ["Br", "2e", 0, 0.5, 0.5]], "relaxed_in": "r²SCAN+rVV10", "before_relaxation": {"source": "a calculated one from the Alexandria database", "space_group": "P4/mmm", "cell": {"a": 5.631, "c": 5.977}, "sites": [["Cs", "1a", 0, 0, 0], ["Ge", "1d", 0.5, 0.5, 0.5], ["I", "1c", 0.5, 0.5, 0], ["Br", "2e", 0, 0.5, 0.5]]}}, "values": {"formation_energy_eV_per_atom": -1.117, "energy_above_hull_meV_per_atom": 20, "cohesive_energy_eV_per_atom": 2.97, "band_gap_eV": 0.39, "gap_is_direct": true, "least_direct_gap_eV": 0.39, "density_g_per_cm3": 4.59, "volume_Å3_per_atom": 35.64, "magnetic_order": "none", "formation_energy_with_spin_orbit_eV_per_atom": -1.111, "band_gap_with_spin_orbit_eV": 0.31, "least_direct_gap_with_spin_orbit_eV": 0.31, "dimensions_of_bonding": 3, "is_polar": false, "nearest_neighbours_Å": {"Ge–Br": 2.76, "Ge–I": 2.92, "Cs–I": 3.9}, "neighbours": {"Cs": "4 I at 3.90 Å and 8 Br at 4.02 Å [CsI₄Br₈ cuboctahedron]", "Ge": "4 Br at 2.76 Å and 2 I at 2.92 Å [GeBr₄I₂ octahedron]", "I": "2 Ge at 2.92 Å (180° apart) and 4 Cs at 3.90 Å", "Br": "2 Ge at 2.76 Å (180° apart) and 4 Cs at 4.02 Å"}, "lowest_mixture_of_other_formulas": [{"formula": "CsGeBr3", "space_group": "R3m", "share_of_atoms": 0.667, "formation_energy_eV_per_atom": -1.239, "structure_is_from": "the Materials Project"}, {"formula": "CsGeI3", "space_group": "R3m", "share_of_atoms": 0.333, "formation_energy_eV_per_atom": -0.933, "structure_is_from": "the Materials Project"}], "energy_above_that_mixture_meV_per_atom": 20}, "notes_on_the_results": {"notes": ["With a gap as narrow as this crystal's, r²SCAN+rVV10 can put the wrong valley lowest, as it does in Ge.", "Through its 2 I and 4 Br, Ge shares corners with 6 Ge (Ge–Br/I–Ge 180°). That count leaves out Cs.", "The formation energy is relative to bcc Cs, diamond Ge, solid I₂ and solid Br₂.", "No moments survive from a start with parallel spins.", "The band gap is direct, at A.", "Spin–orbit coupling changes the gap by at most a third, and on average narrows the direct gaps by under a third of the least one, so the bands are taken not to be inverted by it.", "In r²SCAN+rVV10, a gap as narrow as this crystal's is often half the real one, or less."], "on_the_method": {"known_error": "On compounds with a large volume per atom in our tests, it missed measured formation enthalpies by 0.06 eV per atom and volumes by 1.7% on average. Its competing phases and elements may have used any of our builds. Put on one zero, their energies agreed within 0.13 meV per atom in nine of ten, but about one magnetic run in fifty ended in another state."}}, "run_times": {"relaxation_and_ground_state": ["The learned potential PET-MAD, first guess at the structure, which DFT may not use (5 atoms): 17 s on 4 vCPUs (Intel Xeon).", "r²SCAN+rVV10 single point, 2 runs (5 atoms): 4 s (36 k-points) and 7 s (48 k-points, spin-polarised) on 4 vCPUs (Intel Xeon).", "r²SCAN+rVV10 relaxation, 2 runs (5 atoms, 5 steps): 13 s (48 k-points) and 18 s (200 k-points) on 4 vCPUs (Intel Xeon).", "r²SCAN+rVV10 single point with band energies, 4 runs (5 atoms, 48 k-points): from 6 s (bands at 8 k-points) to 7 s (bands at 5 k-points) on 4 vCPUs (Intel Xeon), summing to 27 s.", "r²SCAN+rVV10+SOC single point with band energies (5 atoms, 36 k-points, bands at 9 k-points): 8 s on 4 vCPUs (Intel Xeon).", "r²SCAN+rVV10+SOC single point with band energies (5 atoms, 36 k-points, with a search for the band edges over many further k-points): 9 s on 16 vCPUs (Intel Xeon).", "Together these used 8.7 vCPU-minutes."]}}